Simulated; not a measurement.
{"material": "amorphous SiO₂/largely crystalline HfO₂ with an oxide layer of 75% Lu and 25% Ga", "family": "dipole layers between amorphous silica and largely crystalline hafnia", "design": {"dopant": "Ga", "codopant": "Lu", "share": 75}, "added_cations_1e14_per_cm2": {"Ga": 1.81, "Lu": 5.44}, "method": "Learned potentials made this structure. NEP89 quenched the two films, and PET-MAD relaxed them, and then, with every mass set to 25 u, melted the middle of the stack at 5000 K, held it at 3200 K for 4.5 ps, cooled it to 1400 K in 9 ps and then to 100 K, and relaxed it. r²SCAN at 500 eV (PAW, Γ point, dipole correction) then relaxed it for up to 12 steps, towards 0.12 eV/Å. Atoms tagged 0 stayed where the potentials put them, and those tagged 2 moved as one body. The undoped stacks' and crystalline oxides' values were calculated beforehand in the DFT code, with the same PAW files. A threshold shift is the vacuum step of a blank, which is the same stack with a layer of HfO₂, less this stack's.", "check_against_measurements": "This method missed its check: for six elements, differences between mean shifts were 0.32 V off, where 0.25 was allowed and predicting no change gives 0.44. That supports a large change's direction, and not its size. The other quantities are unchecked. No measured shift was compared for Ga. No measured shift was compared for Lu.", "limits": "There is no silicon channel, gate metal or fixed charge, and the layer was put at the interface by hand. The potentials have no explicit long-range electrostatics. PET-MAD's energies favour large dipoles more than r²SCAN's do, so it probably exaggerates differences between layers. The slab's free faces can set its gap. The melt's height is fixed by an assumed volume for each oxide, which the added thickness mostly repeats.", "note": "This is one small glass. Its step scatters from glass to glass by 0.6 to 1.2 V, depending on the layer, so only the mean of many is a prediction. A state's shares are as the DFT code divides it among the atoms, and another division would give other shares.", "zero_of_the_shifts": "The blank only adds HfO₂ to HfO₂, which should shift nothing, yet its vacuum step lies 0.26 ± 0.05 V from that of the stack with no layer, for an unknown cause. So the zero of these shifts is unsure by about that much, and those from the blank were mostly more negative than the measured ones. This layer's mean shift is negative from the blank and positive from the stack with no layer, so the calculation doesn't show which way it moves a threshold.", "threshold_shift_of_all_cells_V": {"mean": -0.138, "standard_error": 0.07, "cells": 128, "mean_from_the_stack_with_no_layer": 0.127}, "r2SCAN": {"vacuum_step_hafnia_less_silica_eV": -0.176, "slab_gap_eV": 3.925, "highest_filled_state_shares": {"Si": 0.0, "O": 0.92, "Hf": 0.03, "Lu": 0.05, "Ga": 0.0}, "lowest_empty_state_shares": {"Si": 0.12, "O": 0.63, "Hf": 0.04, "Lu": 0.19, "Ga": 0.02}, "threshold_shift_V": -1.424, "largest_force_left_eV_per_angstrom": 3.05, "dopants": {"Ga": {"effective_coordination_number": 4.41, "oxygen_bond_angstrom": 1.876, "share_of_its_oxygens_on_Si": 0.44, "share_of_its_oxygens_on_Hf": 0.67}, "Lu": {"effective_coordination_number": 4.77, "oxygen_bond_angstrom": 2.206, "share_of_its_oxygens_on_Si": 0.59, "share_of_its_oxygens_on_Hf": 0.45}}, "Si_O_Si_bridges": 41, "oxygens_on_one_Si": 14, "O_O_bonds": 0}, "structure_from_the_learned_potentials": {"cell_angstrom": [10.5, 10.5, 29.0], "elements": "Si Si Si Si O Si O O O O O O O O Si O Si O O O O Si Si O Si O Si Si O Si O Si O O Si O O Si Si O Si O O O Si O Si O O O O O O O O Si O O O Si O O O O O O Si O O O Si O O O O Hf Hf Hf O O Hf O Hf O Hf O O Hf O O Hf Hf O O Hf Hf O O Hf Hf O O O O Hf O O Hf O Hf O O Hf O O O O O O O Hf O O O O Hf Hf O O O O O Hf Hf O O O O O O O O Hf Hf O O O O Lu O Ga Lu O Lu O Lu O Lu O O Lu O O Ga", "tags": "10110101010010101001100110010000001010010001110011011111001011010101111012222222211112211112212111111122111221212121221211121121221112221212222211111111111111111111", "positions_angstrom": [[5.439, 1.183, 11.066], [0.029, 0.477, 6.287], [2.781, 9.784, 12.342], [1.438, 0.93, 9.944], [0.359, 4.674, 5.648], [10.165, 3.48, 10.806], [9.82, 3.483, 7.67], [9.059, 0.228, 12.692], [0.684, 6.24, 7.858], [6.912, 0.764, 11.489], [0.181, 1.954, 5.636], [3.672, 9.9, 7.939], [0.308, 7.295, 10.147], [10.15, 7.222, 5.659], [4.743, 3.759, 9.597], [7.643, 7.976, 5.737], [10.393, 5.996, 9.235], [6.54, 6.491, 7.535], [8.519, 3.264, 5.367], [5.596, 2.493, 10.086], [1.611, 8.649, 12.12], [5.299, 6.483, 8.547], [2.772, 0.63, 7.338], [2.431, 0.492, 11.183], [8.072, 10.132, 11.541], [7.267, 3.893, 7.589], [9.726, 9.904, 8.808], [3.453, 5.168, 11.859], [4.418, 3.445, 8.038], [9.18, 8.419, 6.163], [9.658, 9.838, 5.488], [4.358, 3.107, 6.468], [4.987, 6.878, 5.456], [2.139, 1.494, 8.566], [10.383, 3.535, 13.965], [1.559, 10.446, 6.496], [4.859, 10.405, 10.155], [0.732, 6.16, 6.228], [6.57, 6.749, 5.947], [5.221, 7.936, 9.319], [3.713, 6.039, 6.119], [9.44, 8.628, 7.782], [3.912, 6.239, 7.723], [4.563, 1.563, 12.346], [4.154, 9.219, 9.329], [0.433, 4.692, 10.046], [8.556, 4.02, 8.544], [9.779, 0.637, 7.732], [4.25, 9.087, 12.474], [8.669, 8.524, 16.531], [2.232, 6.563, 5.726], [0.66, 2.164, 10.689], [5.489, 5.231, 9.556], [7.5, 8.675, 11.832], [8.748, 3.255, 9.99], [9.721, 9.764, 16.673], [7.074, 5.351, 5.296], [8.817, 5.601, 8.867], [10.031, 3.866, 12.363], [9.993, 3.36, 6.059], [9.0, 2.877, 14.547], [2.521, 0.068, 13.713], [3.708, 4.437, 5.771], [0.666, 10.067, 9.556], [3.584, 1.677, 6.379], [0.207, 4.829, 14.91], [7.146, 3.866, 5.965], [3.513, 3.924, 10.705], [2.822, 8.497, 9.909], [8.679, 10.08, 9.994], [1.753, 7.666, 10.827], [5.812, 2.971, 5.734], [0.605, 2.654, 19.61], [0.672, 6.597, 23.651], [7.675, 6.597, 23.644], [4.175, 10.478, 22.173], [5.924, 2.642, 23.274], [7.674, 10.48, 22.175], [5.924, 4.113, 21.881], [9.426, 6.642, 21.688], [9.423, 2.642, 23.28], [3.59, 9.954, 16.288], [4.151, 9.851, 18.195], [3.39, 7.692, 14.94], [5.886, 6.342, 15.85], [5.925, 6.641, 21.688], [9.425, 4.113, 21.89], [4.407, 4.31, 17.951], [8.997, 0.147, 17.845], [4.151, 5.679, 19.855], [7.21, 9.369, 18.007], [7.675, 5.228, 22.171], [7.67, 3.79, 23.701], [0.53, 7.814, 19.617], [0.674, 5.23, 22.176], [7.799, 3.071, 16.409], [9.482, 2.947, 17.534], [5.567, 8.612, 19.139], [0.629, 4.095, 18.188], [2.602, 1.903, 19.61], [4.412, 2.942, 19.58], [7.486, 1.256, 15.598], [2.421, 1.393, 21.691], [2.423, 9.366, 21.89], [9.338, 1.48, 19.492], [0.464, 0.126, 20.095], [0.657, 9.264, 17.216], [0.672, 10.48, 22.177], [5.926, 1.39, 21.691], [6.12, 6.773, 19.619], [2.42, 6.644, 21.693], [2.878, 8.41, 18.885], [4.174, 5.229, 22.172], [6.049, 3.191, 17.498], [4.176, 6.595, 23.646], [0.747, 7.362, 15.205], [9.423, 9.364, 21.885], [4.175, 3.788, 23.699], [4.215, 0.413, 20.055], [5.925, 9.362, 21.884], [6.081, 1.713, 19.564], [7.625, 0.131, 19.991], [7.699, 5.528, 20.1], [0.674, 1.348, 23.651], [7.788, 2.677, 19.651], [9.42, 6.59, 19.569], [2.424, 2.642, 23.277], [10.118, 10.467, 15.282], [7.673, 9.039, 23.701], [0.671, 9.04, 23.702], [0.683, 5.268, 19.97], [5.758, 5.918, 17.885], [2.285, 6.611, 19.464], [2.423, 7.892, 23.278], [4.175, 9.037, 23.7], [0.674, 3.79, 23.704], [9.804, 5.717, 17.781], [7.674, 1.347, 23.65], [2.115, 5.72, 17.675], [4.173, 1.346, 23.646], [2.424, 4.115, 21.888], [9.423, 1.393, 21.694], [5.924, 7.891, 23.274], [9.423, 7.891, 23.274], [2.384, 0.459, 18.336], [2.449, 6.295, 11.257], [2.765, 4.497, 13.172], [5.956, 8.4, 16.589], [2.626, 2.31, 12.701], [7.944, 7.836, 19.095], [8.834, 0.973, 14.335], [5.759, 7.622, 12.112], [2.51, 3.275, 17.967], [2.33, 5.862, 15.155], [7.552, 5.161, 15.778], [4.861, 9.161, 14.823], [4.895, 5.746, 12.119], [9.491, 6.462, 15.85], [5.901, 0.457, 17.96], [6.074, 7.421, 14.167], [1.767, 9.232, 15.307], [1.036, 2.445, 14.016], [4.31, 5.066, 15.954], [1.244, 9.444, 18.957]]}, "structure_after_r2SCAN": {"cell_angstrom": [10.5, 10.5, 29.0], "elements": "Si Si Si Si O Si O O O O O O O O Si O Si O O O O Si Si O Si O Si Si O Si O Si O O Si O O Si Si O Si O O O Si O Si O O O O O O O O Si O O O Si O O O O O O Si O O O Si O O O O Hf Hf Hf O O Hf O Hf O Hf O O Hf O O Hf Hf O O Hf Hf O O Hf Hf O O O O Hf O O Hf O Hf O O Hf O O O O O O O Hf O O O O Hf Hf O O O O O Hf Hf O O O O O O O O Hf Hf O O O O Lu O Ga Lu O Lu O Lu O Lu O O Lu O O Ga", "tags": "10110101010010101001100110010000001010010001110011011111001011010101111012222222211112211112212111111122111221212121221211121121221112221212222211111111111111111111", "positions_angstrom": [[5.438, 1.184, 11.031], [0.029, 0.477, 6.287], [2.77, 9.725, 12.203], [1.398, 0.961, 9.951], [0.359, 4.674, 5.648], [10.068, 3.432, 10.79], [9.82, 3.483, 7.67], [8.904, -0.469, 12.459], [0.684, 6.24, 7.858], [6.846, 0.588, 11.463], [0.181, 1.954, 5.636], [3.672, 9.9, 7.939], [0.342, 7.244, 10.166], [10.15, 7.222, 5.659], [4.756, 3.764, 9.582], [7.643, 7.976, 5.737], [10.39, 5.968, 9.237], [6.54, 6.491, 7.535], [8.519, 3.264, 5.367], [5.652, 2.538, 10.115], [1.534, 8.596, 12.164], [5.299, 6.483, 8.547], [2.772, 0.63, 7.338], [2.335, 0.544, 11.26], [7.83, 9.782, 11.275], [7.267, 3.893, 7.589], [9.726, 9.904, 8.808], [3.272, 4.922, 11.808], [4.418, 3.445, 8.038], [9.18, 8.419, 6.163], [9.658, 9.838, 5.488], [4.358, 3.107, 6.468], [4.987, 6.878, 5.456], [2.139, 1.494, 8.566], [10.009, 2.946, 13.808], [1.559, 10.446, 6.496], [4.757, 10.484, 10.107], [0.732, 6.16, 6.228], [6.57, 6.749, 5.947], [5.133, 7.928, 9.307], [3.713, 6.039, 6.119], [9.44, 8.628, 7.782], [3.912, 6.239, 7.723], [4.541, 1.552, 12.286], [4.119, 9.238, 9.336], [0.369, 4.68, 10.107], [8.556, 4.02, 8.544], [9.779, 0.637, 7.732], [4.161, 8.878, 12.243], [8.086, 7.95, 15.912], [2.232, 6.563, 5.726], [0.453, 2.109, 10.528], [5.493, 5.285, 9.636], [7.125, 8.35, 11.294], [8.65, 3.264, 9.972], [9.169, 9.123, 16.17], [7.074, 5.351, 5.296], [8.817, 5.601, 8.867], [9.83, 3.719, 12.348], [9.993, 3.36, 6.059], [8.552, 2.273, 14.096], [2.668, -0.172, 13.698], [3.708, 4.437, 5.771], [0.621, 10.075, 9.604], [3.584, 1.677, 6.379], [-0.211, 4.033, 15.01], [7.146, 3.866, 5.965], [3.424, 3.938, 10.482], [2.755, 8.592, 9.963], [8.505, 10.011, 9.801], [1.762, 7.627, 10.843], [5.812, 2.971, 5.734], [-0.123, 2.025, 18.87], [-0.047, 5.935, 23.006], [6.957, 5.934, 22.999], [3.456, 9.816, 21.528], [5.205, 1.98, 22.629], [6.956, 9.817, 21.53], [5.206, 3.451, 21.236], [8.708, 5.979, 21.043], [8.705, 1.98, 22.635], [2.903, 8.952, 15.821], [3.534, 9.077, 17.712], [3.382, 6.72, 14.57], [4.96, 5.814, 15.091], [5.207, 5.978, 21.043], [8.706, 3.451, 21.245], [3.625, 3.647, 17.311], [8.426, -0.492, 17.308], [3.463, 4.976, 19.262], [6.621, 8.778, 17.554], [6.956, 4.565, 21.526], [6.952, 3.128, 23.056], [-0.175, 7.15, 19.021], [-0.044, 4.567, 21.531], [7.036, 2.572, 15.795], [8.651, 2.376, 16.962], [4.945, 7.944, 18.697], [-0.09, 3.453, 17.389], [1.82, 1.203, 18.923], [3.614, 2.265, 18.924], [6.805, 0.689, 14.972], [1.702, 0.731, 21.046], [1.705, 8.704, 21.245], [8.629, 0.903, 18.899], [-0.178, -0.48, 19.454], [0.062, 8.465, 16.642], [-0.046, 9.818, 21.532], [5.208, 0.728, 21.046], [5.404, 6.05, 18.933], [1.702, 5.982, 21.048], [2.221, 7.726, 18.487], [3.456, 4.566, 21.527], [5.38, 2.542, 17.0], [3.457, 5.932, 23.001], [0.216, 6.741, 14.523], [8.705, 8.702, 21.24], [3.456, 3.125, 23.054], [3.513, -0.25, 19.437], [5.206, 8.7, 21.239], [5.321, 1.109, 18.916], [6.921, -0.541, 19.344], [6.977, 4.834, 19.435], [-0.045, 0.685, 23.006], [7.046, 2.008, 19.151], [8.728, 5.887, 18.944], [1.706, 1.979, 22.632], [9.684, 9.959, 14.895], [6.954, 8.376, 23.056], [-0.048, 8.377, 23.057], [-0.017, 4.59, 19.289], [4.82, 5.382, 17.12], [1.592, 5.921, 18.914], [1.704, 7.23, 22.633], [3.456, 8.374, 23.055], [-0.044, 3.128, 23.059], [9.159, 5.161, 17.109], [6.956, 0.685, 23.005], [1.626, 5.055, 17.088], [3.455, 0.683, 23.0], [1.706, 3.452, 21.242], [8.705, 0.731, 21.049], [5.206, 7.228, 22.629], [8.705, 7.229, 22.629], [1.73, -0.26, 17.672], [2.662, 6.352, 11.219], [2.255, 4.204, 12.84], [5.372, 7.84, 16.199], [2.733, 2.05, 13.264], [7.265, 7.092, 18.416], [8.325, 0.416, 13.956], [5.497, 7.181, 11.828], [1.765, 2.559, 17.229], [1.767, 5.254, 14.824], [6.856, 4.568, 15.142], [4.589, 8.842, 14.548], [4.715, 5.216, 12.472], [8.765, 5.948, 15.223], [5.184, -0.204, 17.323], [5.942, 7.212, 13.828], [1.145, 8.672, 14.698], [0.693, 1.898, 13.748], [3.644, 4.047, 15.27], [0.602, 8.764, 18.387]]}, "run_times": ["melt and quench of 2 cells with the learned potential PET-MAD, 64 runs (164 atoms): 2,304 to 6,166 s each on 4 vCPUs (AMD EPYC, Intel Xeon).", "r²SCAN relaxation, 128 runs (164 atoms): 111 to 1,505 s each on 16 vCPUs (AMD EPYC, Intel Xeon).", "HSE06 single point, 4 runs (164 atoms): 470 to 1,416 s each on 16 vCPUs (AMD EPYC, Intel Xeon)."]}